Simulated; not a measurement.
{"formula": "Y6PtSb2", "space_group": "P-62m", "property": "electric field gradients and quadrupole couplings", "method": {"name": "r²SCAN+rVV10", "program": "dft", "known_error": "These runs use the DFT code's usual PAW data, as the ground state did."}, "notes": ["The gradients are for atoms at rest. Vzz is the tensor's principal value of largest size. A coupling is the size of eQVzz/h, for the isotope's tabulated quadrupole moment Q (Stone, IAEA, INDC(NDS)-0833, 2021). A site's number counts its element's sites in the structure's order.", "Spin–orbit coupling is left out, which can move the gradients at and beside Pt and Sb. In our tests it moved some heavy elements' by next to nothing, and Bi's in Bi₂Se₃ by over half.", "We haven't compared a gradient at Pt with measurement, so the known error doesn't cover it.", "The gradients are those of the magnetic state, whose order, uneven filling of the orbitals or slight distortion can give a site a gradient or an asymmetry that the structure's symmetry forbids. Where it makes a site's atoms differ, the largest is given. An NQR line leaves out the hyperfine field of that order, which would split it.", "The remaining notes are on the crystal's structure and ground state.", "r²SCAN+rVV10 can give a metal moments that are too large, or that the real one lacks, and can choose the wrong order."], "caution": "Some of these results are doubtful; see the notes after them.", "values": {"sites": {"Y1": {"Vzz_1e21_V_per_m2": -2.42, "asymmetry": 0.56}, "Y2": {"Vzz_1e21_V_per_m2": 3.83, "asymmetry": 0.8}, "Pt": {"Vzz_1e21_V_per_m2": 28.2, "asymmetry": 0.0, "Vzz_axis": "along c"}, "Sb": {"Vzz_1e21_V_per_m2": -2.79, "asymmetry": 0.0, "isotope": "121Sb", "quadrupole_coupling_size_MHz": 36.6, "highest_NQR_line_MHz": 11.0}}}, "structure": {"cell": {"a": 8.286, "c": 4.128}, "sites": [["Y", "3f", 0.4034, 0, 0], ["Y", "3g", 0.7568, 0, 0.5], ["Pt", "1a", 0, 0, 0], ["Sb", "2d", "1/3", "2/3", 0.5]], "relaxed_in": "r²SCAN+rVV10", "starting_structure": "a calculated one from the Alexandria database"}, "ground_state": {"method": "r²SCAN+rVV10", "program": "dft", "energy_above_hull_meV_per_atom": 12, "magnetic_order": "ferromagnetic"}, "notes_on_the_results": {"notes": ["By Löwdin's projections in the DFT code, Pt's d orbitals hold 8.91 electrons, and dxy + dx²−y² − (dxz + dyz)/2 − dz² is +0.06, with z along the axis of Vzz. These counts move charge from anions to cations, so they compare only between sites with like neighbours, and to about 0.03 electron. A positive imbalance makes Vzz more positive, but uneven p orbitals, which aren't counted, often outweigh it.", "The gradient at Pt is what is left of large parts that cancel.", "At Y1, Y2 and Sb, a coarser mesh of k-points may change the gradient by up to a quarter, or by 0.04 × 10²¹ V/m² where it is small.", "Where the asymmetry is near 1, Vzz's sign and axis say little."]}, "run_times": {"this_property": ["r²SCAN+rVV10 single point with electric field gradients (9 atoms, 2,000 k-points, spin-polarised): 79 s on 16 vCPUs (Intel Xeon).", "r²SCAN+rVV10 single point with electric field gradients on a coarser k-mesh as a check (9 atoms, 1,024 k-points, spin-polarised): 3.9 min on 4 vCPUs (Intel Xeon).", "r²SCAN+rVV10 single point (9 atoms, 432 k-points, spin-polarised): 45 s on 16 vCPUs (AMD EPYC).", "Together these used 49 vCPU-minutes."]}}